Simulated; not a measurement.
{"formula": "MgRu2As2", "space_group": "I4/mmm", "property": "electric field gradients and quadrupole couplings", "method": {"name": "r²SCAN", "program": "dft", "known_error": "In our tests on 74 crystals, 83 quadrupole couplings of various elements lay typically 10% from the measured ones, and within 25% four times in five, though small ones can be far off."}, "notes": ["The gradients are for atoms at rest. Vzz is the tensor's principal value of largest size. A coupling is the size of eQVzz/h, for the isotope's tabulated quadrupole moment Q (Stone, IAEA, INDC(NDS)-0833, 2021)."], "caution": "Some of these results are doubtful; see the notes after them.", "structure": {"cell": {"a": 4.196, "c": 9.645}, "sites": [["Mg", "2a", 0, 0, 0], ["Ru", "4d", 0, 0.5, 0.25], ["As", "4e", 0, 0, 0.3716]], "relaxed_in": "r²SCAN", "starting_structure": "a calculated one from the Alexandria database"}, "values": {"sites": {"Mg": {"Vzz_1e21_V_per_m2": -0.85, "asymmetry": 0.0, "isotope": "25Mg", "quadrupole_coupling_size_MHz": 4.08, "highest_NQR_line_MHz": 1.23}, "Ru": {"Vzz_1e21_V_per_m2": -0.76, "asymmetry": 0.0, "isotope": "101Ru", "quadrupole_coupling_size_MHz": 8.45, "highest_NQR_line_MHz": 2.54}, "As": {"Vzz_1e21_V_per_m2": 5.2, "asymmetry": 0.0, "Vzz_axis": "along c (towards a neighbouring As)", "isotope": "75As", "quadrupole_coupling_size_MHz": 39.1, "highest_NQR_line_MHz": 19.6}}}, "ground_state": {"method": "r²SCAN", "program": "dft", "energy_above_hull_meV_per_atom": 96, "magnetic_order": "none"}, "notes_on_the_results": {"notes": ["By Löwdin's projections, As's p orbital along the axis of Vzz holds 1.09 electrons, and the two across it 1.24 each on average. These counts move charge from anions to cations, so they compare only between sites with like neighbours, and to about 0.03 electron. In our tests an imbalance of under 0.2 electron followed the gradient poorly.", "At Mg and Ru, a coarser mesh of k-points may change the gradient by up to a quarter, or by 0.04 × 10²¹ V/m² where it is small."]}, "run_times": {"this_property": ["r²SCAN single point with electric field gradients, 2 runs (5 atoms): 8 s (2,025 k-points) and 30 s (4,800 k-points) on 4 vCPUs.", "r²SCAN single point (5 atoms, 1,125 k-points): 7 s on 4 vCPUs (AMD EPYC).", "Together these used 3.0 vCPU-minutes."]}}